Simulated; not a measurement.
{"formula": "PrCuSn2", "space_group": "Cmcm", "property": "relaxed structure and formation energy", "method": {"name": "r²SCAN", "program": "our DFT code", "known_error": "On compounds of trivalent lanthanides with 4f in the core in our tests, it missed measured volumes by 1.5% and five formation enthalpies by 0.1 eV per atom on average. Its competing phases and elements may have used one too. Put on one zero, their energies agreed within 0.13 meV per atom in nine of ten, but about one magnetic run in fifty ended in another state."}, "notes": ["A learned potential took the relaxation's first steps, and DFT finished it. No distortion of lower symmetry was looked for, except any that an order of spins or orbitals brings, so the crystal may be unstable against one.", "The values with spin–orbit coupling rest on a further run, with no atom moved. All the others leave it out. The coupling's change in the states at the Fermi level is from a coarse mesh of k-points, which in our tests left it up to 0.06 per eV per atom off.", "The hull is built from a list of measured and predicted phases of these elements, in the same method. Most of those were relaxed by a learned potential and then loosely by DFT, which in a few left the potential's cell as it was.", "The states at the Fermi level are averaged over about 0.1 eV.", "A label such as Sn1 counts that element's sites, in the structure's order.", "The formation energy is relative to double hcp Pr, fcc Cu and grey Sn.", "Our list of phases has no other structure of this formula, so none was compared.", "Pr is calculated as trivalent, with its 4f electrons held in the core, so their moment and levels are left out. Its PAW file is pslibrary's, regenerated with an added f projector that was set by agreement with VASP.", "Holding 4f in the core leaves false steps in formation energy from one lanthanide to the next. The energy above the hull mostly cancels these steps. r²SCAN puts grey tin, the reference for Sn, about 0.1 eV per atom too far below white tin, the metal (against the real difference in Mehl et al., arXiv:2010.07168). So a metal's formation energy can be about 0.1 eV too high for each Sn atom, as our fit to measured intermetallics also finds, with a wide scatter. That changes its energy above the hull only where elemental Sn is a competing phase. A frozen 4f shell overstates the lanthanides' contraction. In our r²SCAN tests against measured cells, insulators' volumes were typically 2% too large with Pr or Nd and 1 to 2% too small with Dy to Tm, against 0.5% too large with Y, La or Lu.", "Its values with spin–orbit coupling are our DFT code's without it, plus the changes that VASP finds in r²SCAN, since our DFT code can't add it with our PAW files that hold 4f electrons in the core."], "values": {"formation_energy_eV_per_atom": -0.538, "energy_above_hull_meV_per_atom": 24, "band_gap_eV": 0.0, "states_at_fermi_level_per_eV_per_atom": 0.19, "unenhanced_sommerfeld_coefficient_mJ_per_K2_per_mol_of_atoms": 0.44, "density_g_per_cm3": 7.68, "volume_Å3_per_atom": 23.88, "magnetic_order_without_4f_moments": "none", "formation_energy_with_spin_orbit_eV_per_atom": -0.536, "band_gap_with_spin_orbit_eV": 0.0, "states_at_fermi_level_with_spin_orbit_per_eV_per_atom": 0.18, "dimensions_of_bonding": 3, "is_polar": false, "nearest_neighbours_Å": {"Cu–Sn": 2.49, "Pr–Sn": 3.39}, "neighbours": {"Pr": "10 Sn at 3.39 to 3.58 Å and 4 Cu at 3.46 Å", "Cu": "5 Sn (1 at 2.49, 2 at 2.64 and 2 at 2.66 Å) and 4 Pr at 3.46 Å", "Sn1": "1 Cu at 2.49 Å, 2 Sn at 2.80 Å and 6 Pr (4 at 3.39 and 2 at 3.58 Å)", "Sn2": "4 Cu (2 at 2.64 and 2 at 2.66 Å), 4 Sn at 3.19 Å and 4 Pr (2 at 3.51 and 2 at 3.56 Å) [distorted cuboctahedron]"}, "lowest_mixture_of_other_formulas": [{"formula": "Pr2CuSn4", "space_group": "Pnma", "share_of_atoms": 0.583, "formation_energy_eV_per_atom": -0.632, "structure_is_by_analogy": true}, {"formula": "PrCu2Sn2", "space_group": "P4/nmm", "share_of_atoms": 0.417, "formation_energy_eV_per_atom": -0.462, "structure_is_from": "the Materials Project"}], "energy_above_that_mixture_meV_per_atom": 24}, "structure": {"cell": {"a": 4.465, "b": 18.792, "c": 4.555}, "sites": [["Pr", "4c", 0, 0.1052, 0.25], ["Cu", "4c", 0, 0.3238, 0.25], ["Sn", "4c", 0, 0.4565, 0.25], ["Sn", "4c", 0, 0.7493, 0.25]], "relaxed_in": "r²SCAN", "before_relaxation": {"source": "a calculated one from the Materials Project", "space_group": "Cmcm", "cell": {"a": 4.491, "b": 18.6, "c": 4.712}, "sites": [["Pr", "4c", 0, 0.1045, 0.25], ["Cu", "4c", 0, 0.3239, 0.25], ["Sn", "4c", 0, 0.4592, 0.25], ["Sn", "4c", 0, 0.7507, 0.25]]}}, "notes_on_the_results": {"notes": ["The relaxed crystal is itself among the listed phases, one from the Materials Project, and the Materials Project or the COD lists a sample in its space group.", "No lower state came from starting with parallel spins.", "Its electrons could fill whole bands, but these overlap the next by at least 0.90 eV."]}, "run_times": {"relaxation_and_ground_state": ["The learned potential PET-OMat, first guess at the structure, which DFT may not use (8 atoms): 9 s on 4 vCPUs (Intel Xeon).", "Our DFT code, r²SCAN single point, 5 runs (8 atoms): from 9 s (160 k-points, light settings) to 26 s (560 k-points) on 4 vCPUs (AMD EPYC), summing to 88 s.", "Our DFT code, r²SCAN relaxation, 2 runs (8 atoms): 11 s (216 k-points, 7 steps) and 17 s (560 k-points, 5 steps) on 16 vCPUs (AMD EPYC).", "Our DFT code, r²SCAN single point with band energies (8 atoms, 280 k-points, bands at 220 k-points): 16 s on 16 vCPUs (AMD EPYC)."]}}